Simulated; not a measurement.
{"formula": "NbPd14Sb", "space_group": "P4/mmm", "property": "Bader charges", "method": {"name": "r²SCAN, with Bader's analysis of the density", "program": "our DFT code", "known_error": "In our tests on over 100 crystals, our DFT code's and VASP's mean charges of an element differed by 0.01 e in the median, and by about 0.3 e at most, in perchlorates, where our DFT code's match a calculation with all the electrons."}, "notes": ["Sites are numbered by element in the order of the structure's list, and are given only where an element's atoms differ by 0.05 e or more.", "A Bader charge is not an oxidation state: in a salt it's usually smaller, and in an alloy it also counts how the atoms share the space.", "Our own script averages the atoms' charges, and gives any maximum of the density on a bond between two like atoms of a non-metal or metalloid to those atoms.", "Electrons between the atoms, as in an electride, count as an atom's unless the density has a maximum there.", "The values leave out spin–orbit coupling."], "structure": {"cell": {"a": 5.62, "c": 7.759}, "sites": [["Nb", "1a", 0, 0, 0], ["Pd", "1b", 0, 0, 0.5], ["Pd", "1d", 0.5, 0.5, 0.5], ["Pd", "2e", 0, 0.5, 0.5], ["Pd", "2f", 0, 0.5, 0], ["Pd", "8r", 0.247, 0.247, 0.2462], ["Sb", "1c", 0.5, 0.5, 0]], "relaxed_in": "r²SCAN", "starting_structure": "a calculated one from the Alexandria database"}, "values": {"mean_charges_e": {"Nb": 1.57, "Pd": -0.17, "Sb": 0.74}, "charges_of_unlike_sites_e": {"Pd1": -0.04, "Pd2": -0.1, "Pd3": -0.05, "Pd4": -0.28, "Pd5": -0.19}, "mean_basin_volumes_Å3": {"Nb": 12.6, "Pd": 15.5, "Sb": 16.0}}, "ground_state": {"method": "r²SCAN", "program": "our DFT code", "energy_above_hull_meV_per_atom": 51, "magnetic_order": "none"}, "run_times": {"this_property": ["Our DFT code, r²SCAN single point with Bader charges (16 atoms, 864 k-points): 42 s on 16 vCPUs (Intel Xeon)."]}}